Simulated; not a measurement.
{"material": "amorphous Hf₀.₆Al₀.₄O₁.₈ on AlGaAs₂", "family": "amorphous insulators on silicon, germanium and other cubic channels", "design": {"channel": "AlGaAs2", "host": "Hf", "guest": "Al", "share": 0.4, "nitrogen": 0}, "what": "one periodic stack of amorphous Hf₀.₆Al₀.₄O₁.₈ and AlGaAs₂(001), with two interfaces", "formula": "Al44Ga24Hf30As40O102", "method": "A stack is periodic, with two abrupt interfaces on AlGaAs₂(001), and has no native oxide, interlayer, hydrogen or fixed charge. Both of the channel's faces end in Al and Ga. The insulator has just enough extra anions to take the electrons of the faces' cut bonds. The channel is an unstrained, ordered cell of eight atoms, and not a random alloy. The insulator was melted and quenched between the faces by the learned potential PET-MAD, with every mass set to 25 u, under restraints that keep the channel whole, its back bonds free of anions, the anions apart and the film unpolarised. Then r²SCAN relaxed it for up to about eight steps at one k-point, with the channel's inner planes held, and lined up the two sides by the potentials at their atoms. The insulator's edges are medians over 6 cells of the glass alone, which PET-MAD quenched and r²SCAN relaxed. They are from PBE0 with 1/ε∞ of exact exchange, in one snapshot of PET-MAD's zero-point and 300 K vibrations. The channel's edges are HSE06's at r²SCAN's lattice, with the valence edge raised as spin–orbit coupling raises r²SCAN's. The code is our DFT code, but for the channel's lattice and spin–orbit shift and the glass's ε∞, which are VASP's.", "check_against_measurements": {"summary": "This method failed its check, against internal photoemission from one group on 12 channels and photoemission from seven groups on silicon. Between channels, a change in the insulator's conduction edge over the channel's valence edge was 0.68 eV off (root mean square), where 0.5 was allowed and predicting no change gives 0.70. A change of insulator was 0.69 eV off for electrons, against 0.64, and 0.87 for holes, against 0.92. Without silica, both were about twice as far off as predicting no change. Against internal photoemission, the conduction edges of insulators other than silica lay 0.5 eV too low on silicon, on average, and 0.5 eV too high on germanium. Barriers for holes were 0.7 eV too high on average, and Al₂O₃'s and HfO₂'s on silicon 0.9 to 2.3 eV too high. Nine of the alloy channels weren't compared, SiGe among them. The channel's gap, which the barrier for electrons subtracts, is unchecked, as are the density, the permittivity and the bonds.", "properties": {}}, "caveats": ["The potential feels no long-range field, and it sets where the ions near the interface end up, and so the interface's dipole. Melting eight pairs again in r²SCAN moved their mean barriers by up to 0.7 eV, and the standard errors leave that out.", "A stack has a gap if r²SCAN gives it over 0.3 eV at its one k-point. The others are averaged in, and the mean is unsound if they are the majority.", "By our own rule, a cell is partly crystallised if its cations' strongest Bragg peak is over half a perfect crystal's. Glassy ones have 0.15 to 0.4 of it, and some lie between.", "The hybrid's gaps of these glasses can miss those of real films by about 2 eV either way. Silica's is 9.9 eV against a measured 8.9 (Afanas'ev and Stesmans, 2000)."], "this_stack": {"electron_barrier_ev": 1.953, "hole_barrier_ev": 2.889, "r2scan_gap_at_one_k_point_ev": 1.951}, "mean_of_all_stacks": {"electron_barrier_ev": 1.613, "hole_barrier_ev": 3.233, "percent_with_a_gap": 100.0}, "partly_crystallised": false, "strongest_bragg_peak_of_the_cations": 0.218, "mean_atom_of_the_channel_faces": {"bonds_to_insulator_anions": 1.938, "bonds_to_insulator_cations": 0.188, "bonds_along_the_face": 0.0, "share_with_under_four_bonds": 0.062}, "largest_force_left_ev_angstrom": 0.146, "quench_ps": 13.8, "structure_from_learned_potential": {"lattice_angstrom": [[11.347, 0.0, 0.0], [0.0, 11.347, 0.0], [0.0, 0.0, 31.184]], "sites_fractional": [["Al", 0.0365, 0.0246, 0.4606], ["Ga", 0.2393, 0.2312, 0.4414], ["Al", 0.0254, 0.4734, 0.4619], ["Ga", 0.2831, 0.7884, 0.4584], ["Al", 0.4967, 0.9761, 0.4618], ["Ga", 0.7783, 0.3017, 0.4579], ["Al", 0.5128, 0.5318, 0.457], ["Ga", 0.7173, 0.7417, 0.4596], ["As", 0.1219, 0.3722, 0.4024], ["As", 0.3895, 0.1126, 0.4092], ["As", 0.1358, 0.8872, 0.4107], ["As", 0.3684, 0.6293, 0.4116], ["As", 0.6286, 0.3921, 0.412], ["As", 0.878, 0.1324, 0.4165], ["As", 0.6275, 0.8797, 0.4093], ["As", 0.8848, 0.6263, 0.4211], ["Al", 0.993, 0.2452, 0.3632], ["Ga", 0.2549, 0.0029, 0.3626], ["Al", 0.003, 0.7532, 0.3689], ["Ga", 0.2512, 0.5029, 0.3633], ["Al", 0.5058, 0.2523, 0.3659], ["Ga", 0.7563, 0.0065, 0.3665], ["Al", 0.4997, 0.7506, 0.365], ["Ga", 0.7605, 0.5108, 0.3665], ["As", 0.1246, 0.125, 0.3184], ["As", 0.3754, 0.375, 0.3184], ["As", 0.1246, 0.625, 0.3184], ["As", 0.3754, 0.875, 0.3184], ["As", 0.6246, 0.125, 0.3184], ["As", 0.8754, 0.375, 0.3184], ["As", 0.6246, 0.625, 0.3184], ["As", 0.8754, 0.875, 0.3184], ["Al", 0.0, 0.0, 0.2729], ["Ga", 0.25, 0.25, 0.2729], ["Al", 0.0, 0.5, 0.2729], ["Ga", 0.25, 0.75, 0.2729], ["Al", 0.5, 0.0, 0.2729], ["Ga", 0.75, 0.25, 0.2729], ["Al", 0.5, 0.5, 0.2729], ["Ga", 0.75, 0.75, 0.2729], ["As", 0.1246, 0.375, 0.2274], ["As", 0.3754, 0.125, 0.2274], ["As", 0.1246, 0.875, 0.2274], ["As", 0.3754, 0.625, 0.2274], ["As", 0.6246, 0.375, 0.2274], ["As", 0.8754, 0.125, 0.2274], ["As", 0.6246, 0.875, 0.2274], ["As", 0.8754, 0.625, 0.2274], ["Al", 0.0, 0.25, 0.1819], ["Ga", 0.25, 0.0, 0.1819], ["Al", 0.0, 0.75, 0.1819], ["Ga", 0.25, 0.5, 0.1819], ["Al", 0.5, 0.25, 0.1819], ["Ga", 0.75, 0.0, 0.1819], ["Al", 0.5, 0.75, 0.1819], ["Ga", 0.75, 0.5, 0.1819], ["As", 0.1246, 0.125, 0.1365], ["As", 0.3754, 0.375, 0.1365], ["As", 0.1246, 0.625, 0.1365], ["As", 0.3754, 0.875, 0.1365], ["As", 0.6246, 0.125, 0.1365], ["As", 0.8754, 0.375, 0.1365], ["As", 0.6246, 0.625, 0.1365], ["As", 0.8754, 0.875, 0.1365], ["Al", 0.0057, 0.9953, 0.0904], ["Ga", 0.2473, 0.2501, 0.091], ["Al", 0.0043, 0.499, 0.0901], ["Ga", 0.2561, 0.7458, 0.0892], ["Al", 0.5063, 0.9951, 0.0891], ["Ga", 0.7479, 0.2461, 0.0928], ["Al", 0.4979, 0.5022, 0.0914], ["Ga", 0.7527, 0.7492, 0.0893], ["As", 0.1187, 0.3668, 0.0424], ["As", 0.384, 0.1317, 0.0468], ["As", 0.1321, 0.868, 0.0414], ["As", 0.3837, 0.6267, 0.0409], ["As", 0.6132, 0.3642, 0.0507], ["As", 0.8714, 0.1174, 0.0496], ["As", 0.6301, 0.8693, 0.0386], ["As", 0.8867, 0.6292, 0.0443], ["Al", 0.9525, 0.2639, 0.0027], ["Ga", 0.2624, 0.0055, 0.0051], ["Al", 0.9916, 0.764, 0.9921], ["Ga", 0.2714, 0.4736, 0.0033], ["Al", 0.4859, 0.2674, 0.9959], ["Ga", 0.7863, 0.976, 0.9979], ["Al", 0.5457, 0.7115, 0.9923], ["Ga", 0.7508, 0.486, 0.0142], ["O", 0.5158, 0.0664, 0.7152], ["Al", 0.0773, 0.8635, 0.7617], ["O", 0.9252, 0.3641, 0.4815], ["Hf", 0.6452, 0.5755, 0.9204], ["O", 0.1831, 0.5958, 0.5799], ["O", 0.4369, 0.9185, 0.6573], ["O", 0.9614, 0.1912, 0.9532], ["O", 0.6183, 0.6567, 0.8625], ["O", 0.5569, 0.0656, 0.5011], ["Hf", 0.1742, 0.7892, 0.6673], ["O", 0.6453, 0.435, 0.8257], ["Al", 0.053, 0.0765, 0.5978], ["O", 0.4252, 0.8503, 0.4834], ["O", 0.657, 0.0226, 0.5976], ["O", 0.5175, 0.9983, 0.9066], ["O", 0.6299, 0.58, 0.9866], ["O", 0.1702, 0.7653, 0.7335], ["Hf", 0.5856, 0.8801, 0.757], ["O", 0.9294, 0.0108, 0.8314], ["Al", 0.9061, 0.7321, 0.6361], ["Hf", 0.6729, 0.1389, 0.7252], ["Hf", 0.568, 0.3319, 0.8741], ["O", 0.4981, 0.5546, 0.6602], ["O", 0.7398, 0.229, 0.674], ["O", 0.7609, 0.0414, 0.9429], ["O", 0.1863, 0.7794, 0.5048], ["O", 0.8849, 0.4091, 0.856], ["O", 0.4708, 0.3028, 0.8155], ["O", 0.6677, 0.4155, 0.6072], ["O", 0.372, 0.3593, 0.9759], ["O", 0.1017, 0.0425, 0.8901], ["Hf", 0.2077, 0.5816, 0.7351], ["O", 0.1451, 0.1256, 0.4787], ["O", 0.5227, 0.7339, 0.6088], ["O", 0.3708, 0.8884, 0.8599], ["O", 0.2326, 0.9517, 0.6759], ["O", 0.6073, 0.8044, 0.702], ["O", 0.0339, 0.691, 0.9423], ["Hf", 0.6465, 0.591, 0.6261], ["O", 0.718, 0.2548, 0.7761], ["Al", 0.2002, 0.203, 0.5281], ["O", 0.8958, 0.6939, 0.8509], ["O", 0.0469, 0.1821, 0.5536], ["O", 0.2135, 0.3627, 0.8009], ["O", 0.5638, 0.5014, 0.7527], ["O", 0.2872, 0.0274, 0.9492], ["O", 0.761, 0.5082, 0.6681], ["O", 0.8413, 0.3662, 0.9872], ["O", 0.3363, 0.4771, 0.7322], ["O", 0.4196, 0.1347, 0.6341], ["Al", 0.3234, 0.2889, 0.8361], ["Hf", 0.9529, 0.5417, 0.8211], ["O", 0.1011, 0.559, 0.7877], ["Al", 0.3763, 0.9847, 0.7051], ["O", 0.5351, 0.291, 0.7247], ["O", 0.3168, 0.126, 0.5592], ["O", 0.1005, 0.5625, 0.8665], ["O", 0.0624, 0.5083, 0.708], ["Hf", 0.8632, 0.2657, 0.8168], ["Al", 0.0763, 0.3732, 0.6797], ["Hf", 0.5414, 0.8268, 0.8765], ["Al", 0.7816, 0.3577, 0.6434], ["O", 0.5655, 0.1975, 0.958], ["O", 0.0192, 0.8292, 0.6491], ["O", 0.1062, 0.2669, 0.7189], ["O", 0.384, 0.4603, 0.5882], ["O", 0.4456, 0.9296, 0.5701], ["Al", 0.581, 0.353, 0.7776], ["Hf", 0.3261, 0.2875, 0.6089], ["O", 0.2697, 0.793, 0.6105], ["O", 0.7271, 0.3197, 0.5179], ["O", 0.3792, 0.6544, 0.5444], ["Hf", 0.6052, 0.8807, 0.6444], ["Hf", 0.9317, 0.0504, 0.9097], ["Al", 0.0891, 0.315, 0.7731], ["Hf", 0.3538, 0.0622, 0.8941], ["O", 0.189, 0.1404, 0.6282], ["O", 0.494, 0.4666, 0.9107], ["O", 0.2981, 0.6352, 0.8039], ["O", 0.9142, 0.8899, 0.9789], ["O", 0.3934, 0.8946, 0.7515], ["Al", 0.4655, 0.4478, 0.7035], ["O", 0.0786, 0.008, 0.7435], ["O", 0.464, 0.4536, 0.5023], ["Hf", 0.9106, 0.3002, 0.5455], ["Al", 0.6298, 0.1015, 0.922], ["O", 0.5864, 0.6535, 0.4793], ["O", 0.656, 0.187, 0.876], ["O", 0.7097, 0.4094, 0.9127], ["Hf", 0.2858, 0.4682, 0.5258], ["Hf", 0.1077, 0.052, 0.8277], ["O", 0.8867, 0.1971, 0.8775], ["O", 0.951, 0.9435, 0.4964], ["Hf", 0.6388, 0.6019, 0.7999], ["O", 0.2701, 0.1339, 0.8371], ["O", 0.7983, 0.6481, 0.9305], ["Hf", 0.8584, 0.8852, 0.5424], ["O", 0.718, 0.7682, 0.7783], ["Al", 0.2139, 0.5145, 0.8294], ["O", 0.6135, 0.5856, 0.5603], ["Al", 0.8403, 0.7122, 0.7483], ["Hf", 0.1299, 0.1021, 0.6928], ["Hf", 0.8044, 0.0952, 0.6319], ["O", 0.3057, 0.1285, 0.7126], ["O", 0.8841, 0.6842, 0.6969], ["O", 0.9401, 0.8068, 0.7741], ["O", 0.3945, 0.3388, 0.6666], ["O", 0.9516, 0.3857, 0.7803], ["Hf", 0.3106, 0.9907, 0.6091], ["O", 0.9291, 0.377, 0.665], ["Hf", 0.5231, 0.7423, 0.5372], ["Al", 0.9153, 0.5336, 0.6806], ["O", 0.2596, 0.6329, 0.6705], ["Al", 0.9086, 0.727, 0.9072], ["O", 0.7517, 0.7525, 0.6249], ["O", 0.8993, 0.0129, 0.5838], ["O", 0.7236, 0.0006, 0.6776], ["O", 0.8971, 0.8762, 0.8942], ["Al", 0.102, 0.5526, 0.9229], ["O", 0.0302, 0.197, 0.8031], ["O", 0.7102, 0.8141, 0.5168], ["O", 0.3962, 0.2434, 0.8925], ["O", 0.2808, 0.3034, 0.4913], ["O", 0.8241, 0.252, 0.5993], ["O", 0.9737, 0.4382, 0.5678], ["O", 0.9822, 0.0963, 0.6522], ["O", 0.0104, 0.4364, 0.9335], ["O", 0.1628, 0.3974, 0.6357], ["Al", 0.432, 0.2018, 0.6906], ["O", 0.4958, 0.2676, 0.5695], ["O", 0.5388, 0.7415, 0.9362], ["O", 0.2118, 0.3388, 0.5609], ["O", 0.6807, 0.9008, 0.8538], ["Al", 0.0788, 0.4967, 0.6023], ["O", 0.1637, 0.886, 0.809], ["O", 0.2957, 0.426, 0.8672], ["Hf", 0.5897, 0.4038, 0.5488], ["Hf", 0.1384, 0.7737, 0.5621], ["O", 0.9804, 0.593, 0.6319], ["O", 0.143, 0.9532, 0.5809], ["Hf", 0.5175, 0.0902, 0.5605], ["O", 0.2417, 0.5184, 0.9453], ["O", 0.9584, 0.7636, 0.5691], ["Hf", 0.3291, 0.8059, 0.8035], ["Hf", 0.8764, 0.3415, 0.9199], ["O", 0.1437, 0.5165, 0.4933], ["O", 0.5105, 0.7713, 0.8063], ["Hf", 0.3642, 0.6224, 0.6144], ["Al", 0.3506, 0.4157, 0.9206], ["O", 0.7005, 0.0073, 0.767], ["Hf", 0.8379, 0.864, 0.8307], ["O", 0.8145, 0.5797, 0.7792]]}, "structure_after_r2scan": {"lattice_angstrom": [[11.347, 0.0, 0.0], [0.0, 11.347, 0.0], [0.0, 0.0, 31.184]], "sites_fractional": [["Al", 0.0318, 0.0284, 0.4591], ["Ga", 0.2362, 0.2316, 0.4419], ["Al", 0.021, 0.4736, 0.4625], ["Ga", 0.2831, 0.7881, 0.4576], ["Al", 0.4953, 0.976, 0.4619], ["Ga", 0.7774, 0.3003, 0.4575], ["Al", 0.5098, 0.528, 0.4561], ["Ga", 0.7129, 0.74, 0.4597], ["As", 0.1204, 0.3736, 0.4031], ["As", 0.3866, 0.1131, 0.4101], ["As", 0.1344, 0.8876, 0.4108], ["As", 0.3667, 0.6287, 0.4113], ["As", 0.6277, 0.3896, 0.4118], ["As", 0.8758, 0.1347, 0.4154], ["As", 0.6268, 0.8797, 0.4094], ["As", 0.8821, 0.6263, 0.4218], ["Al", 0.9936, 0.2466, 0.363], ["Ga", 0.254, 0.0027, 0.3626], ["Al", 0.0023, 0.7529, 0.369], ["Ga", 0.2502, 0.5019, 0.3632], ["Al", 0.5043, 0.251, 0.366], ["Ga", 0.7556, 0.0059, 0.3662], ["Al", 0.4994, 0.7505, 0.3651], ["Ga", 0.7598, 0.51, 0.3667], ["As", 0.1246, 0.125, 0.3184], ["As", 0.3754, 0.375, 0.3184], ["As", 0.1246, 0.625, 0.3184], ["As", 0.3754, 0.875, 0.3184], ["As", 0.6246, 0.125, 0.3184], ["As", 0.8754, 0.375, 0.3184], ["As", 0.6246, 0.625, 0.3184], ["As", 0.8754, 0.875, 0.3184], ["Al", 0.0, 0.0, 0.2729], ["Ga", 0.25, 0.25, 0.2729], ["Al", 0.0, 0.5, 0.2729], ["Ga", 0.25, 0.75, 0.2729], ["Al", 0.5, 0.0, 0.2729], ["Ga", 0.75, 0.25, 0.2729], ["Al", 0.5, 0.5, 0.2729], ["Ga", 0.75, 0.75, 0.2729], ["As", 0.1246, 0.375, 0.2274], ["As", 0.3754, 0.125, 0.2274], ["As", 0.1246, 0.875, 0.2274], ["As", 0.3754, 0.625, 0.2274], ["As", 0.6246, 0.375, 0.2274], ["As", 0.8754, 0.125, 0.2274], ["As", 0.6246, 0.875, 0.2274], ["As", 0.8754, 0.625, 0.2274], ["Al", 0.0, 0.25, 0.1819], ["Ga", 0.25, 0.0, 0.1819], ["Al", 0.0, 0.75, 0.1819], ["Ga", 0.25, 0.5, 0.1819], ["Al", 0.5, 0.25, 0.1819], ["Ga", 0.75, 0.0, 0.1819], ["Al", 0.5, 0.75, 0.1819], ["Ga", 0.75, 0.5, 0.1819], ["As", 0.1246, 0.125, 0.1365], ["As", 0.3754, 0.375, 0.1365], ["As", 0.1246, 0.625, 0.1365], ["As", 0.3754, 0.875, 0.1365], ["As", 0.6246, 0.125, 0.1365], ["As", 0.8754, 0.375, 0.1365], ["As", 0.6246, 0.625, 0.1365], ["As", 0.8754, 0.875, 0.1365], ["Al", 0.0044, 0.9943, 0.0902], ["Ga", 0.2483, 0.2501, 0.0907], ["Al", 0.0015, 0.5029, 0.0894], ["Ga", 0.252, 0.7481, 0.0886], ["Al", 0.5043, 0.9969, 0.0883], ["Ga", 0.7448, 0.2473, 0.0927], ["Al", 0.4963, 0.5016, 0.0906], ["Ga", 0.7524, 0.7489, 0.0891], ["As", 0.1146, 0.3665, 0.043], ["As", 0.3829, 0.1335, 0.0437], ["As", 0.1222, 0.8641, 0.0389], ["As", 0.3782, 0.6256, 0.0402], ["As", 0.607, 0.3602, 0.0487], ["As", 0.8667, 0.1148, 0.0503], ["As", 0.6248, 0.8639, 0.0382], ["As", 0.8837, 0.6317, 0.0411], ["Al", 0.9495, 0.2632, 0.0047], ["Ga", 0.2539, 0.0047, 0.0051], ["Al", 0.9787, 0.7671, 0.9845], ["Ga", 0.2589, 0.4779, 0.0021], ["Al", 0.478, 0.2724, 0.9904], ["Ga", 0.7756, 0.977, 0.9988], ["Al", 0.5387, 0.7051, 0.9913], ["Ga", 0.7468, 0.4836, 0.0137], ["O", 0.5122, 0.0217, 0.7242], ["Al", 0.0566, 0.8646, 0.7606], ["O", 0.9218, 0.3626, 0.4818], ["Hf", 0.6422, 0.5727, 0.9191], ["O", 0.1693, 0.601, 0.5814], ["O", 0.4243, 0.9199, 0.6572], ["O", 0.9629, 0.1852, 0.9568], ["O", 0.606, 0.6469, 0.8603], ["O", 0.5507, 0.0661, 0.502], ["Hf", 0.1567, 0.7892, 0.6656], ["O", 0.6325, 0.423, 0.8246], ["Al", 0.0422, 0.0759, 0.5984], ["O", 0.4264, 0.8478, 0.4831], ["O", 0.6446, 0.0201, 0.5985], ["O", 0.5065, 0.988, 0.907], ["O", 0.6265, 0.5766, 0.9853], ["O", 0.1348, 0.7588, 0.7309], ["Hf", 0.5619, 0.8634, 0.7562], ["O", 0.8984, 0.0407, 0.8145], ["Al", 0.8856, 0.7264, 0.6434], ["Hf", 0.6628, 0.1176, 0.727], ["Hf", 0.5575, 0.3191, 0.8755], ["O", 0.4826, 0.5627, 0.6596], ["O", 0.7254, 0.2164, 0.6748], ["O", 0.7441, 0.0394, 0.9444], ["O", 0.1854, 0.7882, 0.5036], ["O", 0.875, 0.3824, 0.8562], ["O", 0.4652, 0.2875, 0.8159], ["O", 0.6552, 0.4106, 0.6074], ["O", 0.3607, 0.3664, 0.9732], ["O", 0.081, 0.0241, 0.8884], ["Hf", 0.1836, 0.5807, 0.7352], ["O", 0.1405, 0.1274, 0.4787], ["O", 0.5129, 0.7341, 0.6066], ["O", 0.3555, 0.8732, 0.86], ["O", 0.2179, 0.9493, 0.6767], ["O", 0.5866, 0.7902, 0.7009], ["O", 0.0166, 0.6967, 0.9341], ["Hf", 0.6341, 0.5871, 0.6256], ["O", 0.7068, 0.229, 0.7774], ["Al", 0.1926, 0.2034, 0.5288], ["O", 0.8826, 0.6675, 0.8464], ["O", 0.0391, 0.1814, 0.5541], ["O", 0.2206, 0.3422, 0.8003], ["O", 0.5487, 0.4769, 0.7496], ["O", 0.2723, 0.0219, 0.9488], ["O", 0.7416, 0.5002, 0.6694], ["O", 0.8357, 0.3605, 0.988], ["O", 0.3171, 0.485, 0.7309], ["O", 0.4123, 0.1391, 0.6359], ["Al", 0.319, 0.2689, 0.8366], ["Hf", 0.9325, 0.513, 0.8204], ["O", 0.0865, 0.4973, 0.784], ["Al", 0.3638, 0.9754, 0.7069], ["O", 0.5292, 0.2467, 0.7278], ["O", 0.308, 0.1288, 0.5609], ["O", 0.0884, 0.5432, 0.8622], ["O", 0.0412, 0.5087, 0.706], ["Hf", 0.8565, 0.2283, 0.8181], ["Al", 0.06, 0.3705, 0.6798], ["Hf", 0.5246, 0.8125, 0.8752], ["Al", 0.7646, 0.348, 0.6446], ["O", 0.557, 0.2124, 0.9492], ["O", 0.0016, 0.8239, 0.6452], ["O", 0.0983, 0.2692, 0.7199], ["O", 0.3702, 0.4631, 0.5891], ["O", 0.4319, 0.9341, 0.5702], ["Al", 0.5733, 0.3302, 0.777], ["Hf", 0.3172, 0.2912, 0.6093], ["O", 0.2595, 0.7954, 0.6105], ["O", 0.7215, 0.3175, 0.5174], ["O", 0.3698, 0.6523, 0.5432], ["Hf", 0.5913, 0.8758, 0.6447], ["Hf", 0.9255, 0.0372, 0.9187], ["Al", 0.0789, 0.3245, 0.775], ["Hf", 0.3424, 0.0467, 0.8932], ["O", 0.1797, 0.1428, 0.6296], ["O", 0.4871, 0.4661, 0.9093], ["O", 0.2592, 0.627, 0.801], ["O", 0.9115, 0.9031, 0.9721], ["O", 0.364, 0.8734, 0.7506], ["Al", 0.4461, 0.4645, 0.7028], ["O", 0.0655, 0.0099, 0.7435], ["O", 0.4594, 0.4521, 0.5017], ["Hf", 0.9026, 0.2983, 0.5463], ["Al", 0.6179, 0.0959, 0.919], ["O", 0.5844, 0.6483, 0.4785], ["O", 0.653, 0.1774, 0.8724], ["O", 0.7062, 0.4078, 0.9127], ["Hf", 0.2806, 0.4662, 0.5256], ["Hf", 0.0933, 0.0487, 0.8273], ["O", 0.8798, 0.1757, 0.8828], ["O", 0.9378, 0.9538, 0.4936], ["Hf", 0.624, 0.5855, 0.7989], ["O", 0.2594, 0.1135, 0.8363], ["O", 0.7797, 0.6748, 0.9278], ["Hf", 0.852, 0.887, 0.5396], ["O", 0.6971, 0.7522, 0.7773], ["Al", 0.2038, 0.4888, 0.8275], ["O", 0.606, 0.5809, 0.56], ["Al", 0.8244, 0.7012, 0.7509], ["Hf", 0.1211, 0.1046, 0.6938], ["Hf", 0.7938, 0.0883, 0.6322], ["O", 0.3023, 0.1221, 0.7132], ["O", 0.8661, 0.6776, 0.6988], ["O", 0.9175, 0.8101, 0.7727], ["O", 0.3912, 0.3446, 0.669], ["O", 0.9212, 0.3562, 0.7782], ["Hf", 0.2999, 0.9916, 0.6101], ["O", 0.9127, 0.3704, 0.6648], ["Hf", 0.5166, 0.7378, 0.5357], ["Al", 0.8948, 0.525, 0.6811], ["O", 0.2432, 0.6354, 0.6701], ["Al", 0.8898, 0.734, 0.8967], ["O", 0.7383, 0.7464, 0.6261], ["O", 0.8905, 0.01, 0.5835], ["O", 0.7152, 0.9874, 0.6773], ["O", 0.879, 0.8848, 0.8807], ["Al", 0.0845, 0.5535, 0.9187], ["O", 0.0404, 0.2072, 0.8106], ["O", 0.7004, 0.814, 0.5166], ["O", 0.3933, 0.2189, 0.8885], ["O", 0.2765, 0.3029, 0.4922], ["O", 0.813, 0.2466, 0.5995], ["O", 0.9661, 0.4369, 0.5673], ["O", 0.9737, 0.0929, 0.6528], ["O", 0.9961, 0.437, 0.9324], ["O", 0.1481, 0.4004, 0.6363], ["Al", 0.4187, 0.2046, 0.6903], ["O", 0.4846, 0.2696, 0.5691], ["O", 0.524, 0.7318, 0.9353], ["O", 0.2044, 0.338, 0.5615], ["O", 0.6493, 0.896, 0.8476], ["Al", 0.0641, 0.5015, 0.6032], ["O", 0.1436, 0.8792, 0.8076], ["O", 0.2892, 0.4129, 0.8682], ["Hf", 0.5846, 0.4002, 0.5477], ["Hf", 0.131, 0.7758, 0.5598], ["O", 0.9555, 0.5898, 0.6318], ["O", 0.1336, 0.9547, 0.5817], ["Hf", 0.5078, 0.0908, 0.561], ["O", 0.2263, 0.53, 0.9438], ["O", 0.9566, 0.7626, 0.5572], ["Hf", 0.3062, 0.7943, 0.804], ["Hf", 0.8691, 0.33, 0.9204], ["O", 0.1398, 0.5179, 0.4934], ["O", 0.4847, 0.7476, 0.8041], ["Hf", 0.3497, 0.6267, 0.6141], ["Al", 0.34, 0.436, 0.9205], ["O", 0.7, 0.9782, 0.7684], ["Hf", 0.8036, 0.8943, 0.8182], ["O", 0.7994, 0.5634, 0.7767]]}, "definitions": "The barrier for holes is the channel's valence edge less the insulator's, and that for electrons is the insulator's conduction edge less the channel's. By our own rule, the glass's valence edge passes over one filled level for every 20 anions, which in oxides usually puts it 0.2 to 0.7 eV under the highest, and with nitrogen can put it further. Its conduction edge passes over up to as many empty levels that are spread over fewer than ten atoms.", "run_times": ["r²SCAN and HSE06 on the channel's crystal in our DFT code (8 atoms): 41 s on 16 vCPUs (AMD EPYC).", "melt, quench and vibrations of the glass with PET-MAD, 6 runs (112 atoms): 1,629 to 2,533 s each on 4 vCPUs (AMD EPYC).", "r²SCAN relaxation of the glass in our DFT code, 6 runs (112 atoms): 223 to 724 s each on 16 vCPUs (AMD EPYC, Intel Xeon).", "levels of the glass in our DFT code, once with HSE06 and twice with dielectric-dependent PBE0, 6 runs (112 atoms): 414 to 774 s each on 16 vCPUs (AMD EPYC, Intel Xeon).", "melt and quench of the insulator on the channel with PET-MAD, 10 runs (240 atoms): 598 to 1,535 s each on 16 vCPUs (AMD EPYC, Intel Xeon).", "r²SCAN relaxation of the stack in our DFT code, 10 runs (240 atoms): 207 to 866 s each on 16 vCPUs (AMD EPYC, Intel Xeon)."]}